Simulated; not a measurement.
{"series": "The resistivity of foreign atoms on the Si site of TaSi2", "what_changes": "the foreign element", "about": "These values are gathered from the members' own records, and the series may have further members that aren't given here. A pair of members is compared in the methods that have both. The methods disagree on it if two put it in opposite orders, each by more than any stated margin, and it's otherwise too close to tell if one is within that margin. Signs are counted likewise. A percentage is null where the mean size is within the margin. Agreement between methods doesn't show that they're right.", "quantities": [{"quantity": "the added resistivity in the dilute limit, in µΩ·cm per at.%, as a mean over directions", "methods_and_checks": ["The cold residual resistivity of a lone relaxed defect, by plane-wave PAW DFT, with no spin–orbit coupling. This method passed its lab check on elemental metals. The main method differed from the measured residual resistivities of 67 solutes and vacancies, in 12 elemental metals, by 30% on average, where our limit for passing is 35%. The 6 vacancies were off by a factor of 1.6 on average (5 too high), and the 12 solutes in cobalt by a factor of 1.6 on average (11 too low). The worst was a magnetic solute, too low by a factor of 4.9 in r²SCAN, but within a quarter in three other functionals. The main method differed from 6 less certain values, among them Ru's only two, by a factor of 2.3 on average. We found no measurement for Rh, Ir or a compound."], "members": [{"member": "H bound to a vacancy on the Si site", "note": "Another form lies within 0.04 eV, and may be the real one.", "r²SCAN": 36.0, "PBEsol": 34.6, "RPBE": 34.1, "LAK": 35.2}, {"member": "B", "r²SCAN": 5.12, "PBEsol": 4.91, "RPBE": 4.82, "LAK": 5.03}, {"member": "C", "r²SCAN": 16.3, "PBEsol": 15.9, "RPBE": 16.0, "LAK": 16.5}, {"member": "N bound to a vacancy on the Si site", "r²SCAN": 68.6, "PBEsol": 66.3, "RPBE": 67.0, "LAK": 68.3}, {"member": "O bound to a vacancy on the Si site", "note": "Another form lies within 0.04 eV, and may be the real one.", "r²SCAN": 50.3, "PBEsol": 49.4, "RPBE": 49.5, "LAK": 49.5}, {"member": "F bound to a vacancy on the Si site", "r²SCAN": 51.5, "PBEsol": 51.4, "RPBE": 52.0, "LAK": 51.3}, {"member": "P", "r²SCAN": 4.33, "PBEsol": 4.3, "RPBE": 4.44, "LAK": 4.44}, {"member": "Cl", "r²SCAN": 45.9, "PBEsol": 47.2, "RPBE": 50.4, "LAK": 47.6}, {"member": "Ti", "r²SCAN": 42.0, "PBEsol": 43.5, "RPBE": 42.9, "LAK": 40.6}, {"member": "Co", "note": "It has a moment only in r²SCAN and RPBE, and r²SCAN tends to overstate metals' moments.", "r²SCAN": 48.5, "PBEsol": 73.0, "RPBE": 71.5}, {"member": "Ni", "r²SCAN": 48.8, "PBEsol": 47.2, "RPBE": 46.5, "LAK": 47.8}, {"member": "Cu", "r²SCAN": 29.9, "PBEsol": 29.3, "RPBE": 28.4, "LAK": 28.9}, {"member": "Ge", "r²SCAN": 0.949, "PBEsol": 0.928, "RPBE": 0.869, "LAK": 0.882}, {"member": "W", "r²SCAN": 71.2, "PBEsol": 74.4, "RPBE": 73.2, "LAK": 67.7}, {"member": "Pt", "r²SCAN": 61.9, "PBEsol": 60.2, "RPBE": 59.1, "LAK": 60.4}], "agreement": {"margin": 0.1, "PBEsol against r²SCAN": {"on_each_member's_sign": {"agree": 15, "disagree": 0}, "on_each_pair's_order": {"agree": 99, "disagree": 5, "too_close_to_tell": 1}, "mean_difference": 1.42, "mean_absolute_difference_as_percent_of_the_mean_size": 6.8, "mean_absolute_difference_in_changes_between_members_as_percent_of_their_mean_size": 17.7}, "RPBE against r²SCAN": {"on_each_member's_sign": {"agree": 15, "disagree": 0}, "on_each_pair's_order": {"agree": 98, "disagree": 7}, "mean_difference": 1.3, "mean_absolute_difference_as_percent_of_the_mean_size": 7.3, "mean_absolute_difference_in_changes_between_members_as_percent_of_their_mean_size": 18.6}, "LAK against r²SCAN": {"on_each_member's_sign": {"agree": 14, "disagree": 0}, "on_each_pair's_order": {"agree": 90, "disagree": 1}, "mean_difference": -0.618, "mean_absolute_difference_as_percent_of_the_mean_size": 2.4, "mean_absolute_difference_in_changes_between_members_as_percent_of_their_mean_size": 4.5}}}]}